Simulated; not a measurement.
{"formula": "KBaMnH6", "space_group": "F-43m", "property": "relaxed structure and formation energy", "method": {"name": "r²SCAN", "program": "dft", "known_error": "On compounds other than oxides and halides in our tests, it missed measured formation enthalpies by 0.06 eV per atom and volumes by 1.6% on average. Its competing phases and elements may have used any of our builds. Put on one zero, their energies agreed within 0.13 meV per atom in nine of ten, but about one magnetic run in fifty ended in another state."}, "notes": ["A learned potential took the relaxation's first steps, and DFT finished it. No distortion of lower symmetry was looked for, except any that an order of spins or orbitals brings, so the crystal may be unstable against one.", "The hull is built from a list of measured and predicted phases of these elements, in the same method. Most of those were relaxed by a learned potential and then loosely by DFT, which in a few left the potential's cell as it was.", "In our tests the cohesive energies of 22 transition metals missed by 0.4 eV per atom on average, and a compound carries its elements' errors in proportion.", "The formation energy leaves out zero-point energy, which matters with so much hydrogen.", "The formation energy is relative to bcc K, bcc Ba, antiferromagnetic δ-Mn (lower in r²SCAN than its usual form) and H₂ molecules.", "Our list of phases has no other structure of this formula, so none was compared.", "Its gap is called direct or indirect in the zone of the magnetic cell, which is twice as large as the crystal's primitive cell and folds its bands.", "r²SCAN can choose the wrong magnetic order, or give one to a crystal that really has none."], "caution": "Some of these results are doubtful; see the notes after them.", "structure": {"cell": {"a": 7.957}, "sites": [["K", "4a", 0, 0, 0], ["Ba", "4b", 0.5, 0.5, 0.5], ["Mn", "4c", 0.25, 0.25, 0.25], ["H", "24g", 0.0415, 0.25, 0.25]], "relaxed_in": "r²SCAN", "before_relaxation": {"source": "a calculated one, made by putting other elements into a structure from the Materials Project or the Crystallography Open Database and relaxing it with the learned potential PET-OMat", "space_group": "F-43m", "cell": {"a": 8.011}, "sites": [["K", "4a", 0, 0, 0], ["Ba", "4b", 0.5, 0.5, 0.5], ["Mn", "4c", 0.25, 0.25, 0.25], ["H", "24g", 0.0414, 0.25, 0.25]]}}, "values": {"formation_energy_eV_per_atom": -0.368, "energy_above_hull_meV_per_atom": 0, "cohesive_energy_eV_per_atom": 2.61, "band_gap_eV": 0.84, "gap_is_direct": false, "least_direct_gap_eV": 0.91, "density_g_per_cm3": 3.13, "volume_Å3_per_atom": 13.99, "magnetic_order": "antiferromagnetic", "kind_of_order_is_decided_in_this_method": false, "net_moment_μB_per_formula_unit": 0.0, "dimensions_of_bonding": 3, "is_polar": null, "nearest_neighbours_Å": {"Mn–H": 1.66, "Ba–H": 2.83, "K–H": 2.83}, "neighbours": {"K": "12 H at 2.83 Å [distorted KH₁₂ cuboctahedron]", "Ba": "12 H at 2.83 Å [distorted BaH₁₂ cuboctahedron]", "Mn": "6 H at 1.66 Å [MnH₆ octahedron]", "H": "1 Mn at 1.66 Å, 2 K at 2.83 Å and 2 Ba at 2.83 Å"}, "shortest_distances_of_other_pairs_Å": {"K–Mn": 3.45, "Ba–Mn": 3.45, "K–Ba": 3.98}, "lowest_mixture_of_other_formulas": [{"formula": "K2MnH6", "space_group": "Fm-3m", "share_of_atoms": 0.5, "formation_energy_eV_per_atom": -0.215, "structure_is_from": "Alexandria"}, {"formula": "BaH2", "space_group": "Pnma", "share_of_atoms": 0.25, "formation_energy_eV_per_atom": -0.637, "structure_is_from": "the Materials Project"}, {"formula": "BaMn2H6", "space_group": "P6/mmm", "share_of_atoms": 0.25, "formation_energy_eV_per_atom": -0.335, "structure_is_by_analogy": true}], "energy_above_that_mixture_meV_per_atom": -18}, "notes_on_the_results": {"notes": ["Through its 12 H, Ba shares faces with 4 Mn, and corners with 12 Ba. Through its 6 H, Mn shares faces with 4 Ba. That count leaves out K.", "The magnetic order is undecided, since the lowest states are too close to rank with confidence.", "The gap depends on the order: in r²SCAN and on the same k-points, another state, with a net moment of 2.0 μB per formula unit, has a gap that is 0.32 eV narrower.", "In its magnetic order, a distortion strains the crystal by up to 1.1% and shifts atoms by up to 0.02 Å, which is averaged out in the structure that is given.", "Without a U, the gap in r²SCAN of a compound with moments on an open d shell can be several times too narrow.", "The search for the ground state has two passes, and its times and messages cover both. That descent is used where it ends clearly lower. The competing phases had no such descent, so a magnetic one may have a lower state too, which would raise the crystal against it.", "The filling of the orbitals can lower the symmetry, and so split sites and k-points that would be equivalent. The space group, polarity and names of k-points here are those of the structure with any slight distortion averaged out. To within 0.01 Å, the relaxed atoms themselves have the space group Imm2."]}, "run_times": {"relaxation_and_ground_state": ["r²SCAN single point, 5 runs (9 atoms, spin-polarised): from 9 s (4×4×4 k-mesh) to 23 s (9×9×9 k-mesh) on 4 vCPUs (Intel Xeon), summing to 72 s.", "r²SCAN single point, 4 runs (18 atoms, spin-polarised): from 6 s (216 k-points, light settings) to 33 s (256 k-points, light settings) on 16 vCPUs, summing to 75 s.", "r²SCAN relaxation, 3 runs (spin-polarised): from 14 s (9 atoms, 7×7×7 k-mesh, 4 steps) to 1.9 min (18 atoms, 392 k-points, 4 steps) on 16 vCPUs, summing to 3.8 min.", "r²SCAN relaxation (9 atoms, 5×5×5 k-mesh, spin-polarised, 4 steps): 48 s on 4 vCPUs (Intel Xeon).", "r²SCAN single point, 4 runs (9 atoms, light settings): from 6 s (7×7×7 k-mesh) to 13 s (8×8×8 k-mesh, spin-polarised) on 4 vCPUs (Intel Xeon), summing to 38 s.", "r²SCAN single point, 2 runs (18 atoms, spin-polarised, light settings): 6 s (256 k-points) and 11 s (216 k-points) on 16 vCPUs.", "r²SCAN search for the lowest filling of the orbitals (9 atoms, 4×4×4 k-mesh, spin-polarised): 45 s on 4 vCPUs (Intel Xeon).", "r²SCAN relaxation, 5 runs (spin-polarised): from 30 s (9 atoms, 300 k-points, 2 steps) to 60 s (18 atoms, 72 k-points, 2 steps) on 4 vCPUs (Intel Xeon), summing to 3.4 min.", "r²SCAN relaxation, 2 runs (18 atoms, 192 k-points, spin-polarised, 2 steps): 38 to 84 s each on 16 vCPUs (Intel Xeon).", "r²SCAN single point, 9 runs: from 7 s (9 atoms, 144 k-points, light settings) to 60 s (9 atoms, 384 k-points, spin-polarised) on 4 vCPUs (Intel Xeon), summing to 4.2 min.", "r²SCAN single point with band energies, 2 runs (18 atoms, 192 k-points, spin-polarised): 96 s (bands at 25 k-points) and 2.5 min (bands at 162 k-points) on 4 vCPUs (Intel Xeon).", "Together these used 3.0 vCPU-hours."]}}